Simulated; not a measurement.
{"series": "Wet etching by water, with no further water molecules: Si–OSi(OH)₃, with OH or F on the centre", "what_changes": "the number of F groups on the centre", "about": "These values are gathered from the members' own records, and the series may have further members that aren't given here. A pair of members is compared in the methods that have both. The methods disagree on it if two put it in opposite orders, each by more than any stated margin, and it's otherwise too close to tell if one is within that margin. Signs are counted likewise. A percentage is null where the mean size is within the margin. Agreement between methods doesn't show that they're right.", "quantities": [{"quantity": "the free-energy barrier at 25 °C, in kJ/mol, as the largest rise from the separate reactants, their complex or an intermediate", "methods_and_checks": ["Each cluster is a free molecule, whose name gives the bond that breaks after a dash, or as atoms 1 and 2 of its SMILES, and one step's rate isn't a film's etch rate. The functionals' values are def2-TZVPD single points by PySCF 2.15.1, in SMD water unless another continuum is named, on B3LYP-D4's structures, which a learned potential proposed, and with B3LYP-D4's vibrations. Any CCSD(T) is Psi4 1.11's DLPNO, with MP2's correction to the basis limit and ωB97M-V's solvation. The separate reactants are the cluster alone, and the etchant with its waters, each at 1 mol/L but for water, which is pure. Every method's barrier is along the path whose top is the lowest found by ωB97M-V, though it may start from a minimum beside that path, and every method's highest free energy is on that same path, which needn't be the lowest by the other methods. These calculations missed their check against measurements. ωB97M-V's barriers are 13 kJ/mol (17%) off on average for molecules in water, and order 49 of 53 clearly different pairs rightly, but its differences are about as far off as the measured ones are large. Against films' etch rates it's 27 kJ/mol (30%) off for Si, Ge and their compounds, and 44 (54%) too low for metals' oxides. It orders only 24 of 35 clear pairs of films rightly, and wrongly makes nitride faster than silica in dilute HF, and Ge slower than Si in H₂O₂."], "members": [{"member": "Si(OH)₃–OSi(OH)₃", "note": "Associative.", "ωB97M-V": 135.2, "PBE0-D3(BJ)": 134.2, "r²SCAN-D4": 129.6, "LC-ωPBE-D3(BJ)": 138.6, "CCSD(T)": 143.8, "ωB97M-V in C-PCM": 138.5}, {"member": "Si(OH)₂F–OSi(OH)₃", "note": "Associative.", "ωB97M-V": 127.2, "PBE0-D3(BJ)": 125.9, "r²SCAN-D4": 121.7, "LC-ωPBE-D3(BJ)": 132.0, "CCSD(T)": 135.1, "ωB97M-V in C-PCM": 131.4}, {"member": "SiF₃–OSi(OH)₃", "note": "Associative.", "ωB97M-V": 115.4, "PBE0-D3(BJ)": 112.3, "r²SCAN-D4": 107.3, "LC-ωPBE-D3(BJ)": 112.6, "CCSD(T)": 128.4, "ωB97M-V in C-PCM": 116.7}], "agreement": {"margin": 4.0, "all methods": {"on_each_member's_sign": {"agree": 3, "disagree": 0}, "on_each_pair's_order": {"agree": 3, "disagree": 0}}, "PBE0-D3(BJ) against ωB97M-V": {"on_each_member's_sign": {"agree": 3, "disagree": 0}, "on_each_pair's_order": {"agree": 3, "disagree": 0}, "mean_difference": -1.8, "mean_absolute_difference_as_percent_of_the_mean_size": 1.4, "mean_absolute_difference_in_changes_between_members_as_percent_of_their_mean_size": 10.6}, "r²SCAN-D4 against ωB97M-V": {"on_each_member's_sign": {"agree": 3, "disagree": 0}, "on_each_pair's_order": {"agree": 3, "disagree": 0}, "mean_difference": -6.4, "mean_absolute_difference_as_percent_of_the_mean_size": 5.1, "mean_absolute_difference_in_changes_between_members_as_percent_of_their_mean_size": 13.1}, "LC-ωPBE-D3(BJ) against ωB97M-V": {"on_each_member's_sign": {"agree": 3, "disagree": 0}, "on_each_pair's_order": {"agree": 3, "disagree": 0}, "mean_difference": 1.8, "mean_absolute_difference_as_percent_of_the_mean_size": 2.9, "mean_absolute_difference_in_changes_between_members_as_percent_of_their_mean_size": 38.4}, "CCSD(T) against ωB97M-V": {"on_each_member's_sign": {"agree": 3, "disagree": 0}, "on_each_pair's_order": {"agree": 3, "disagree": 0}, "mean_difference": 9.83, "mean_absolute_difference_as_percent_of_the_mean_size": 7.8, "mean_absolute_difference_in_changes_between_members_as_percent_of_their_mean_size": 25.8}, "ωB97M-V in C-PCM against ωB97M-V": {"on_each_member's_sign": {"agree": 3, "disagree": 0}, "on_each_pair's_order": {"agree": 3, "disagree": 0}, "mean_difference": 2.93, "mean_absolute_difference_as_percent_of_the_mean_size": 2.3, "mean_absolute_difference_in_changes_between_members_as_percent_of_their_mean_size": 14.6}}}, {"quantity": "the path's highest free energy above the separate reactants at 25 °C, in kJ/mol", "methods_and_checks": ["Each cluster is a free molecule, whose name gives the bond that breaks after a dash, or as atoms 1 and 2 of its SMILES, and one step's rate isn't a film's etch rate. The functionals' values are def2-TZVPD single points by PySCF 2.15.1, in SMD water unless another continuum is named, on B3LYP-D4's structures, which a learned potential proposed, and with B3LYP-D4's vibrations. Any CCSD(T) is Psi4 1.11's DLPNO, with MP2's correction to the basis limit and ωB97M-V's solvation. The separate reactants are the cluster alone, and the etchant with its waters, each at 1 mol/L but for water, which is pure. Every method's barrier is along the path whose top is the lowest found by ωB97M-V, though it may start from a minimum beside that path, and every method's highest free energy is on that same path, which needn't be the lowest by the other methods. These calculations missed their check against measurements. ωB97M-V's barriers are 13 kJ/mol (17%) off on average for molecules in water, and order 49 of 53 clearly different pairs rightly, but its differences are about as far off as the measured ones are large. Against films' etch rates it's 27 kJ/mol (30%) off for Si, Ge and their compounds, and 44 (54%) too low for metals' oxides. It orders only 24 of 35 clear pairs of films rightly, and wrongly makes nitride faster than silica in dilute HF, and Ge slower than Si in H₂O₂."], "members": [{"member": "Si(OH)₃–OSi(OH)₃", "ωB97M-V": 135.2, "PBE0-D3(BJ)": 133.5, "r²SCAN-D4": 128.6, "LC-ωPBE-D3(BJ)": 138.6, "CCSD(T)": 143.8, "ωB97M-V in C-PCM": 138.5}, {"member": "Si(OH)₂F–OSi(OH)₃", "ωB97M-V": 127.2, "PBE0-D3(BJ)": 125.5, "r²SCAN-D4": 121.0, "LC-ωPBE-D3(BJ)": 132.0, "CCSD(T)": 135.1, "ωB97M-V in C-PCM": 131.4}, {"member": "SiF₃–OSi(OH)₃", "ωB97M-V": 115.4, "PBE0-D3(BJ)": 112.3, "r²SCAN-D4": 107.3, "LC-ωPBE-D3(BJ)": 112.6, "CCSD(T)": 128.4, "ωB97M-V in C-PCM": 116.7}], "agreement": {"margin": 4.0, "all methods": {"on_each_member's_sign": {"agree": 3, "disagree": 0}, "on_each_pair's_order": {"agree": 3, "disagree": 0}}, "PBE0-D3(BJ) against ωB97M-V": {"on_each_member's_sign": {"agree": 3, "disagree": 0}, "on_each_pair's_order": {"agree": 3, "disagree": 0}, "mean_difference": -2.17, "mean_absolute_difference_as_percent_of_the_mean_size": 1.7, "mean_absolute_difference_in_changes_between_members_as_percent_of_their_mean_size": 7.1}, "r²SCAN-D4 against ωB97M-V": {"on_each_member's_sign": {"agree": 3, "disagree": 0}, "on_each_pair's_order": {"agree": 3, "disagree": 0}, "mean_difference": -6.97, "mean_absolute_difference_as_percent_of_the_mean_size": 5.5, "mean_absolute_difference_in_changes_between_members_as_percent_of_their_mean_size": 9.6}, "LC-ωPBE-D3(BJ) against ωB97M-V": {"on_each_member's_sign": {"agree": 3, "disagree": 0}, "on_each_pair's_order": {"agree": 3, "disagree": 0}, "mean_difference": 1.8, "mean_absolute_difference_as_percent_of_the_mean_size": 2.9, "mean_absolute_difference_in_changes_between_members_as_percent_of_their_mean_size": 38.4}, "CCSD(T) against ωB97M-V": {"on_each_member's_sign": {"agree": 3, "disagree": 0}, "on_each_pair's_order": {"agree": 3, "disagree": 0}, "mean_difference": 9.83, "mean_absolute_difference_as_percent_of_the_mean_size": 7.8, "mean_absolute_difference_in_changes_between_members_as_percent_of_their_mean_size": 25.8}, "ωB97M-V in C-PCM against ωB97M-V": {"on_each_member's_sign": {"agree": 3, "disagree": 0}, "on_each_pair's_order": {"agree": 3, "disagree": 0}, "mean_difference": 2.93, "mean_absolute_difference_as_percent_of_the_mean_size": 2.3, "mean_absolute_difference_in_changes_between_members_as_percent_of_their_mean_size": 14.6}}}, {"quantity": "the free energy of the whole reaction with the neutral reagent, between separate molecules with no explicit water at 25 °C, in kJ/mol", "methods_and_checks": ["Each cluster is a free molecule, whose name gives the bond that breaks after a dash, or as atoms 1 and 2 of its SMILES, and one step's rate isn't a film's etch rate. The functionals' values are def2-TZVPD single points by PySCF 2.15.1, in SMD water unless another continuum is named, on B3LYP-D4's structures, which a learned potential proposed, and with B3LYP-D4's vibrations. Any CCSD(T) is Psi4 1.11's DLPNO, with MP2's correction to the basis limit and ωB97M-V's solvation. The separate reactants are the cluster alone, and the etchant with its waters, each at 1 mol/L but for water, which is pure.", "Against eight measured equilibria, ωB97M-V's net reactions are 28 kJ/mol (109%) too favourable for the four in which HF replaces a borate's OH, and 6 (47%) off on average for the rest."], "members": [{"member": "Si(OH)₃–OSi(OH)₃", "ωB97M-V": 0.0, "PBE0-D3(BJ)": 0.2, "r²SCAN-D4": -0.7, "LC-ωPBE-D3(BJ)": 1.8, "CCSD(T)": 1.7, "ωB97M-V in C-PCM": 1.0}, {"member": "Si(OH)₂F–OSi(OH)₃", "ωB97M-V": 1.9, "PBE0-D3(BJ)": 2.2, "r²SCAN-D4": 1.5, "LC-ωPBE-D3(BJ)": 3.6, "CCSD(T)": 3.9, "ωB97M-V in C-PCM": 2.9}, {"member": "SiF₃–OSi(OH)₃", "ωB97M-V": -0.7, "PBE0-D3(BJ)": -0.2, "r²SCAN-D4": -0.9, "LC-ωPBE-D3(BJ)": 1.0, "CCSD(T)": 1.4, "ωB97M-V in C-PCM": 0.6}], "agreement": {"margin": 4.0, "all methods": {"on_each_member's_sign": {"agree": 0, "disagree": 0, "too_close_to_tell": 3}, "on_each_pair's_order": {"agree": 0, "disagree": 0, "too_close_to_tell": 3}}, "PBE0-D3(BJ) against ωB97M-V": {"on_each_member's_sign": {"agree": 0, "disagree": 0, "too_close_to_tell": 3}, "on_each_pair's_order": {"agree": 0, "disagree": 0, "too_close_to_tell": 3}, "mean_difference": 0.333, "mean_absolute_difference_as_percent_of_the_mean_size": null, "mean_absolute_difference_in_changes_between_members_as_percent_of_their_mean_size": null}, "r²SCAN-D4 against ωB97M-V": {"on_each_member's_sign": {"agree": 0, "disagree": 0, "too_close_to_tell": 3}, "on_each_pair's_order": {"agree": 0, "disagree": 0, "too_close_to_tell": 3}, "mean_difference": -0.433, "mean_absolute_difference_as_percent_of_the_mean_size": null, "mean_absolute_difference_in_changes_between_members_as_percent_of_their_mean_size": null}, "LC-ωPBE-D3(BJ) against ωB97M-V": {"on_each_member's_sign": {"agree": 0, "disagree": 0, "too_close_to_tell": 3}, "on_each_pair's_order": {"agree": 0, "disagree": 0, "too_close_to_tell": 3}, "mean_difference": 1.73, "mean_absolute_difference_as_percent_of_the_mean_size": null, "mean_absolute_difference_in_changes_between_members_as_percent_of_their_mean_size": null}, "CCSD(T) against ωB97M-V": {"on_each_member's_sign": {"agree": 0, "disagree": 0, "too_close_to_tell": 3}, "on_each_pair's_order": {"agree": 0, "disagree": 0, "too_close_to_tell": 3}, "mean_difference": 1.93, "mean_absolute_difference_as_percent_of_the_mean_size": null, "mean_absolute_difference_in_changes_between_members_as_percent_of_their_mean_size": null}, "ωB97M-V in C-PCM against ωB97M-V": {"on_each_member's_sign": {"agree": 0, "disagree": 0, "too_close_to_tell": 3}, "on_each_pair's_order": {"agree": 0, "disagree": 0, "too_close_to_tell": 3}, "mean_difference": 1.1, "mean_absolute_difference_as_percent_of_the_mean_size": null, "mean_absolute_difference_in_changes_between_members_as_percent_of_their_mean_size": null}}}]}